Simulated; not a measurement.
{"material": "amorphous SiO₂/largely crystalline HfO₂ with an oxide layer of 50% Li and 50% Sc", "family": "dipole layers between amorphous silica and largely crystalline hafnia", "design": {"dopant": "Sc", "codopant": "Li", "share": 50}, "added_cations_1e14_per_cm2": {"Li": 3.63, "Sc": 3.63}, "method": "Learned potentials made this structure. NEP89 quenched the two films, and PET-MAD relaxed them, and then, with every mass set to 25 u, melted the middle of the stack at 5000 K, held it at 3200 K for 4.5 ps, cooled it to 1400 K in 9 ps and then to 100 K, and relaxed it. r²SCAN at 500 eV (PAW, Γ point, dipole correction) then relaxed it for up to 12 steps, towards 0.12 eV/Å. Atoms tagged 0 stayed where the potentials put them, and those tagged 2 moved as one body. The undoped stacks' and crystalline oxides' values were calculated beforehand in the DFT code, with the same PAW files. A threshold shift is the vacuum step of a blank, which is the same stack with a layer of HfO₂, less this stack's.", "check_against_measurements": "This method missed its check: for six elements, differences between mean shifts were 0.32 V off, where 0.25 was allowed and predicting no change gives 0.44. That supports a large change's direction, and not its size. The other quantities are unchecked. No measured shift was compared for Li. Measured with Sc alone, in other stacks: −0.05 V for a whole film of its oxide, with fixed charge taken out (Adachi et al., ECS Transactions 11(4), 157, 2007).", "limits": "There is no silicon channel, gate metal or fixed charge, and the layer was put at the interface by hand. The potentials have no explicit long-range electrostatics. PET-MAD's energies favour large dipoles more than r²SCAN's do, so it probably exaggerates differences between layers. The slab's free faces can set its gap. The melt's height is fixed by an assumed volume for each oxide, which the added thickness mostly repeats.", "note": "This is one small glass. Its step scatters from glass to glass by 0.6 to 1.2 V, depending on the layer, so only the mean of many is a prediction. A state's shares are as the DFT code divides it among the atoms, and another division would give other shares.", "zero_of_the_shifts": "The blank only adds HfO₂ to HfO₂, which should shift nothing, yet its vacuum step lies 0.26 ± 0.05 V from that of the stack with no layer, for an unknown cause. So the zero of these shifts is unsure by about that much, and those from the blank were mostly more negative than the measured ones.", "threshold_shift_of_all_cells_V": {"mean": -0.654, "standard_error": 0.082, "cells": 128, "mean_from_the_stack_with_no_layer": -0.389}, "r2SCAN": {"vacuum_step_hafnia_less_silica_eV": -0.943, "slab_gap_eV": 4.188, "highest_filled_state_shares": {"O": 0.93, "Si": 0.05, "Hf": 0.0, "Sc": 0.0, "Li": 0.02}, "lowest_empty_state_shares": {"O": 0.34, "Si": 0.01, "Hf": 0.57, "Sc": 0.06, "Li": 0.01}, "threshold_shift_V": -0.683, "largest_force_left_eV_per_angstrom": 0.231, "dopants": {"Li": {"effective_coordination_number": 3.06, "oxygen_bond_angstrom": 1.89, "share_of_its_oxygens_on_Si": 0.82, "share_of_its_oxygens_on_Hf": 0.27}, "Sc": {"effective_coordination_number": 4.96, "oxygen_bond_angstrom": 2.095, "share_of_its_oxygens_on_Si": 0.74, "share_of_its_oxygens_on_Hf": 0.42}}, "Si_O_Si_bridges": 39, "oxygens_on_one_Si": 19, "O_O_bonds": 0}, "structure_from_the_learned_potentials": {"cell_angstrom": [10.5, 10.5, 28.0], "elements": "O O O Si O Si Si Si O O O O O O Si O Si Si O O O O O O Si O Si O O Si Si Si O Si O O O Si Si O O O O O O O O Si O O O Si O Si O O O O O O Si O Si O Si O Si O Si O Si O O O O O O O Hf O O O O O O Hf Hf Hf O Hf O Hf O O Hf O O O O O O O O O O Hf O O Hf O O O O Hf O Hf Hf O O O O Hf O Hf O O Hf O O O Hf Hf O O Hf Hf Hf Hf O Hf Hf O O Hf Sc O O Li Sc Sc O O O Li O Li O Sc O Li", "tags": "1010001111111110011110001100010101011111001110111010111000000010011100001121121121221222111112221212112112221122111122222121122111112122222122211111111111111111", "positions_angstrom": [[5.848, 7.634, 11.433], [4.009, 0.845, 5.694], [0.274, 4.692, 12.585], [4.506, 9.771, 5.809], [3.148, 3.468, 6.161], [2.521, 4.906, 6.758], [3.358, 4.944, 9.702], [8.314, 3.06, 8.939], [5.673, 10.133, 12.388], [8.837, 6.778, 12.272], [9.596, 1.981, 12.734], [0.237, 6.897, 14.814], [1.854, 4.791, 10.314], [7.895, 9.242, 11.96], [5.527, 1.272, 12.066], [4.399, 2.02, 8.054], [7.486, 9.611, 6.0], [5.25, 2.616, 9.28], [3.361, 2.527, 15.737], [9.435, 10.23, 14.043], [6.693, 5.415, 10.234], [7.993, 0.663, 5.859], [10.472, 0.589, 6.244], [8.596, 8.468, 5.586], [6.378, 9.126, 11.299], [4.079, 6.194, 10.414], [9.773, 7.464, 6.142], [3.448, 8.718, 5.098], [9.188, 4.302, 8.271], [10.216, 1.102, 13.945], [3.411, 1.947, 6.757], [7.17, 7.298, 15.706], [0.634, 7.739, 5.252], [1.629, 5.099, 11.895], [2.069, 1.305, 7.415], [1.358, 1.193, 13.865], [0.387, 5.981, 17.458], [9.163, 8.199, 11.643], [1.574, 8.239, 11.56], [6.7, 3.053, 8.699], [2.666, 6.396, 6.05], [0.243, 10.16, 8.639], [9.218, 8.323, 10.019], [4.291, 3.678, 10.009], [0.117, 8.682, 12.182], [9.349, 5.873, 6.069], [6.112, 9.69, 9.817], [1.045, 6.01, 15.89], [1.298, 8.082, 9.939], [8.902, 1.745, 8.137], [5.455, 1.563, 10.5], [9.834, 4.478, 6.783], [2.619, 9.352, 12.013], [8.309, 2.781, 12.173], [1.983, 6.736, 12.16], [1.863, 9.152, 6.938], [10.144, 7.732, 7.719], [6.03, 9.548, 5.227], [9.42, 3.087, 5.978], [0.948, 4.583, 6.932], [9.185, 1.55, 6.537], [3.348, 5.159, 8.115], [5.66, 6.568, 10.153], [7.209, 9.273, 7.563], [2.166, 7.961, 5.824], [4.215, 1.58, 12.926], [0.001, 8.582, 9.053], [8.53, 3.004, 10.564], [1.078, 0.036, 7.299], [4.611, 9.432, 7.407], [5.838, 8.989, 8.361], [5.655, 7.423, 8.75], [8.454, 10.143, 17.77], [2.909, 4.36, 18.173], [1.712, 4.41, 22.85], [7.999, 4.787, 18.261], [5.874, 7.912, 19.361], [4.151, 0.901, 22.9], [9.966, 0.816, 17.361], [10.476, 4.51, 15.62], [1.748, 2.664, 20.893], [3.232, 7.828, 14.4], [1.711, 0.91, 22.846], [6.964, 7.905, 22.851], [0.547, 0.945, 19.227], [5.589, 4.405, 21.377], [0.341, 4.407, 21.374], [8.257, 6.154, 22.474], [0.457, 4.186, 19.29], [6.912, 2.818, 18.739], [7.961, 8.511, 14.995], [1.97, 6.587, 18.658], [4.953, 6.031, 17.345], [4.154, 4.403, 22.901], [5.589, 0.903, 21.378], [9.402, 0.906, 22.902], [10.0, 1.772, 15.425], [1.75, 9.655, 20.892], [2.293, 6.964, 16.618], [9.405, 4.405, 22.9], [4.886, 4.744, 14.657], [0.752, 7.999, 19.276], [9.72, 2.658, 21.084], [6.223, 0.74, 15.212], [8.742, 2.408, 17.99], [8.255, 9.653, 22.476], [9.725, 9.658, 21.087], [4.472, 2.653, 21.087], [6.782, 9.566, 18.602], [6.125, 0.952, 19.131], [6.999, 6.156, 20.891], [9.723, 6.156, 21.081], [3.2, 8.256, 18.404], [4.253, 4.292, 16.614], [2.345, 5.026, 15.241], [9.82, 4.202, 17.656], [8.254, 2.655, 22.477], [4.474, 9.652, 21.084], [7.0, 9.65, 20.893], [6.964, 4.407, 22.847], [1.713, 7.904, 22.844], [4.751, 0.957, 16.472], [1.75, 6.152, 20.888], [3.582, 6.021, 13.843], [7.357, 7.477, 17.333], [4.474, 6.153, 21.084], [0.338, 0.909, 21.377], [5.3, 9.633, 17.268], [3.13, 1.001, 18.355], [5.698, 4.341, 19.325], [1.914, 9.788, 18.734], [2.048, 2.652, 18.847], [9.405, 7.904, 22.897], [0.866, 9.928, 17.079], [0.341, 7.904, 21.372], [5.592, 7.903, 21.377], [3.005, 6.152, 22.473], [3.004, 2.655, 22.475], [4.154, 7.902, 22.901], [6.49, 6.141, 18.645], [3.005, 9.652, 22.475], [6.997, 2.654, 20.894], [6.961, 0.904, 22.847], [3.975, 8.223, 16.281], [9.418, 5.585, 13.847], [5.599, 7.53, 15.283], [5.599, 2.856, 17.129], [9.919, 8.607, 14.954], [3.01, 10.494, 13.555], [7.408, 10.132, 14.09], [8.055, 4.164, 12.943], [3.527, 10.135, 15.501], [7.776, 5.898, 15.152], [3.935, 3.204, 13.718], [2.93, 4.49, 12.678], [8.115, 5.341, 11.265], [7.005, 1.805, 12.55], [1.362, 2.922, 15.321], [0.843, 2.632, 17.253], [6.734, 4.662, 14.248]]}, "structure_after_r2SCAN": {"cell_angstrom": [10.5, 10.5, 28.0], "elements": "O O O Si O Si Si Si O O O O O O Si O Si Si O O O O O O Si O Si O O Si Si Si O Si O O O Si Si O O O O O O O O Si O O O Si O Si O O O O O O Si O Si O Si O Si O Si O Si O O O O O O O Hf O O O O O O Hf Hf Hf O Hf O Hf O O Hf O O O O O O O O O O Hf O O Hf O O O O Hf O Hf Hf O O O O Hf O Hf O O Hf O O O Hf Hf O O Hf Hf Hf Hf O Hf Hf O O Hf Sc O O Li Sc Sc O O O Li O Li O Sc O Li", "tags": "1010001111111110011110001100010101011111001110111010111000000010011100001121121121221222111112221212112112221122111122222121122111112122222122211111111111111111", "positions_angstrom": [[5.665, 7.765, 11.533], [4.009, 0.845, 5.694], [0.788, 4.708, 12.971], [4.506, 9.771, 5.809], [3.148, 3.468, 6.161], [2.521, 4.906, 6.758], [3.362, 4.996, 9.712], [8.288, 3.08, 8.873], [5.654, 10.341, 12.368], [9.022, 6.891, 12.105], [9.769, 2.057, 12.436], [0.331, 7.427, 14.555], [1.92, 4.856, 10.465], [7.851, 9.35, 11.884], [5.616, 1.483, 12.006], [4.399, 2.02, 8.054], [7.486, 9.611, 6.0], [5.276, 2.698, 9.216], [3.486, 3.187, 15.529], [9.556, 10.725, 14.237], [6.636, 5.538, 10.427], [7.993, 0.663, 5.859], [10.472, 0.589, 6.244], [8.596, 8.468, 5.586], [6.303, 9.242, 11.335], [4.027, 6.315, 10.339], [9.773, 7.464, 6.142], [3.448, 8.718, 5.098], [9.188, 4.302, 8.271], [10.466, 1.455, 13.774], [3.411, 1.947, 6.757], [7.249, 7.62, 15.29], [0.634, 7.739, 5.252], [1.928, 5.329, 12.037], [2.069, 1.305, 7.415], [1.566, 1.372, 13.622], [0.622, 6.636, 17.224], [9.158, 8.377, 11.555], [1.542, 8.452, 11.484], [6.692, 3.172, 8.567], [2.666, 6.396, 6.05], [0.243, 10.16, 8.639], [9.133, 8.44, 9.934], [4.334, 3.75, 9.985], [0.079, 8.982, 12.062], [9.349, 5.873, 6.069], [6.039, 9.704, 9.817], [1.266, 6.717, 15.657], [1.226, 8.074, 9.911], [8.902, 1.745, 8.137], [5.623, 1.676, 10.423], [9.834, 4.478, 6.783], [2.621, 9.581, 11.755], [8.451, 2.896, 12.074], [1.994, 6.999, 12.171], [1.863, 9.152, 6.938], [10.144, 7.732, 7.719], [6.03, 9.548, 5.227], [9.42, 3.087, 5.978], [0.948, 4.583, 6.932], [9.185, 1.55, 6.537], [3.348, 5.159, 8.115], [5.605, 6.669, 10.205], [7.209, 9.273, 7.563], [2.166, 7.961, 5.824], [4.346, 1.904, 12.848], [-0.04, 8.605, 9.03], [8.486, 3.115, 10.472], [1.078, 0.036, 7.299], [4.611, 9.432, 7.407], [5.838, 8.989, 8.361], [5.655, 7.423, 8.75], [8.646, 10.789, 17.461], [3.051, 5.052, 17.959], [1.943, 5.128, 22.578], [8.178, 5.438, 18.08], [6.182, 8.623, 19.082], [4.382, 1.619, 22.627], [10.162, 1.499, 17.023], [10.661, 5.142, 15.465], [1.978, 3.382, 20.621], [3.422, 8.508, 14.136], [1.942, 1.628, 22.574], [7.195, 8.623, 22.578], [0.737, 1.636, 18.945], [5.82, 5.122, 21.104], [0.572, 5.125, 21.102], [8.488, 6.871, 22.202], [0.644, 4.858, 19.045], [7.104, 3.541, 18.452], [7.984, 8.828, 14.544], [2.194, 7.268, 18.4], [4.977, 6.773, 17.136], [4.385, 5.121, 22.628], [5.819, 1.62, 21.105], [9.633, 1.624, 22.63], [10.279, 2.454, 15.062], [1.98, 10.373, 20.62], [2.384, 7.809, 16.362], [9.636, 5.123, 22.628], [5.161, 5.255, 14.524], [0.964, 8.692, 19.008], [9.951, 3.376, 20.812], [6.382, 1.303, 15.072], [8.901, 3.076, 17.644], [8.486, 10.371, 22.203], [9.956, 10.376, 20.814], [4.703, 3.371, 20.814], [6.991, 10.339, 18.381], [6.304, 1.664, 18.878], [7.23, 6.874, 20.619], [9.954, 6.874, 20.809], [3.416, 8.938, 18.179], [4.404, 4.921, 16.396], [2.61, 5.785, 15.078], [10.01, 4.864, 17.435], [8.485, 3.373, 22.205], [4.705, 10.37, 20.812], [7.231, 10.368, 20.621], [7.194, 5.125, 22.575], [1.944, 8.622, 22.572], [4.848, 1.569, 16.288], [1.981, 6.87, 20.616], [4.054, 6.695, 13.631], [7.463, 7.881, 16.88], [4.705, 6.871, 20.812], [0.569, 1.627, 21.104], [5.52, 10.232, 17.038], [3.337, 1.669, 18.082], [5.852, 5.041, 19.039], [2.092, 10.464, 18.456], [2.203, 3.32, 18.554], [9.636, 8.621, 22.624], [1.045, 10.615, 16.815], [0.572, 8.622, 21.1], [5.823, 8.62, 21.105], [3.236, 6.87, 22.2], [3.235, 3.372, 22.203], [4.385, 8.62, 22.628], [6.641, 6.827, 18.364], [3.236, 10.37, 22.202], [7.228, 3.371, 20.622], [7.192, 1.622, 22.575], [4.198, 8.799, 16.102], [9.628, 5.867, 13.766], [5.65, 7.818, 14.854], [5.76, 3.491, 16.889], [9.901, 9.011, 14.838], [3.149, 10.62, 13.386], [7.55, 10.654, 14.001], [8.325, 4.289, 12.851], [3.688, 10.694, 15.381], [7.913, 6.201, 14.864], [4.238, 3.614, 13.637], [3.38, 4.986, 12.658], [8.198, 5.454, 11.201], [7.147, 1.922, 12.486], [1.51, 3.658, 14.922], [1.007, 3.303, 16.967], [6.956, 4.818, 14.113]]}, "run_times": ["melt and quench of 2 cells with the learned potential PET-MAD, 64 runs (160 atoms): 2,253 to 5,041 s each on 4 vCPUs (AMD EPYC, Intel Xeon).", "r²SCAN relaxation, 128 runs (160 atoms): 98 to 742 s each on 16 vCPUs (AMD EPYC, Intel Xeon).", "HSE06 single point, 4 runs (160 atoms): 437 to 565 s each on 16 vCPUs (AMD EPYC)."]}